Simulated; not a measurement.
{"formula": "CaMn4O8", "space_group": "R-3m", "property": "band gap", "method": {"name": "HSE06, without phonons or spin–orbit coupling", "program": "dft", "known_error": "In our tests on 44 magnetic insulators of 3d metals, HSE06 missed the measured gap, mostly an edge of absorption, by 0.7 eV on average, and was usually too wide."}, "notes": ["The least direct gap is taken within one spin.", "HSE06's band edges were sought on its k-mesh, at points where the ground state's bands lie at or near their edges, and where its own levels pointed to a narrower gap. So a place that symmetry doesn't fix is usually taken from those bands, and is only rough.", "HSE06 can hold up moments and open a false gap in a compound that is really a metal, as many with one d electron or a mixed valence are.", "Coordinates of k are in the reciprocal axes of the conventional cell.", "The remaining notes are on the crystal's structure and ground state.", "r²SCAN+U can choose the wrong magnetic order, or give one to a crystal that really has none."], "caution": "The crystal's structure or ground state is in some doubt; see the notes after the results.", "structure": {"cell": {"a": 5.855, "c": 16.826}, "sites": [["Ca", "3a", 0, 0, 0], ["Mn", "3b", 0, 0, 0.5], ["Mn", "9d", 0.5, 0, 0.5], ["O", "6c", 0, 0, 0.2247], ["O", "18h", 0.1518, 0.8482, 0.1064]], "relaxed_in": "r²SCAN+U (U = 1.7 eV on Mn)", "starting_structure": "a calculated one from the Alexandria database"}, "values": {"band_gap_eV": 0.83, "gap_type": "between opposite spins", "valence_top_at": "zone-boundary point k = (0.5, 0, 0.5)", "conduction_bottom_at": "near k = (0, 0.44, 1.1)", "least_direct_gap_eV": 1.59, "least_direct_gap_at": "zone-boundary point k = (0.5, 0, 0.5)", "sizes_of_the_largest_moments_within_atomic_spheres_μB": {"Mn": 4.13}}, "ground_state": {"method": "r²SCAN+U", "program": "dft", "energy_above_hull_meV_per_atom": 77, "band_gap_eV": 0.0, "magnetic_order": "ferrimagnetic", "kind_of_order_is_decided_in_this_method": false}, "notes_on_the_results": {"notes": ["The valence top is in the minority spin, and the conduction bottom in the other.", "The structure was relaxed as a metal's, since r²SCAN+U leaves it no gap.", "The remaining notes are on the crystal's structure and ground state.", "Another structure of this formula, one from the Materials Project in space group P-1, lies 33 meV per atom below the crystal.", "The magnetic order is undecided, since the lowest states are too close to rank with confidence.", "The crystal comes out as a metal with its U, which suits insulators: a U favours moments, and an order of charges or orbitals that would open a gap can be missed."]}, "run_times": {"this_property": ["HSE06 single point with band energies, 3 runs (13 atoms, 108 k-points, spin-polarised): from 53 s (bands at 4 k-points) to 70 s (bands at 5 k-points) on 16 vCPUs (AMD EPYC), summing to 3.0 min.", "PBEsol+U single point, 6 runs (13 atoms, 16 k-points, spin-polarised): 6 to 9 s each on 4 vCPUs (AMD EPYC), summing to 45 s.", "PBEsol+U search for the lowest filling of the orbitals (13 atoms, 16 k-points, spin-polarised, light settings): 5 s on 4 vCPUs (AMD EPYC).", "Together these used 51 vCPU-minutes."]}}